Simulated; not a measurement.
{"formula": "Cs2LiScI6", "space_group": "P-3m1", "property": "Seebeck coefficient against doping and temperature", "of": {"carriers": "holes"}, "method": {"name": "Boltzmann equation at a constant relaxation time, on HSE06's bands with spin–orbit coupling, as our own script fitted them to its levels and r²SCAN's", "program": "The DFT code and BoltzTraP2 26.3.1", "known_error": "In our only tests with gaps over 1 eV in r²SCAN, on three oxides and TiCoSb, whose gaps reach 2.2 eV, it fell short of all 14 measured coefficients, typically by a third."}, "notes": ["BoltzTraP2 interpolated the bands from 68 k-points that symmetry leaves distinct, and misses further points near the edges by about 3 meV.", "Each mass is that of one parabolic band with as many holes and the same conductivity or Seebeck coefficient.", "The values without an axis are for grains of all orientations side by side.", "While one sign of carrier conducts, the coefficient depends on how the relaxation time changes with energy, and not on its length. The second set of values has scattering in proportion to the density of states, which in doped crystals missed measurements by more, nearly always falling short, and sometimes had the wrong sign.", "Doping only moves the Fermi level in the static crystal's bands, which is crude at 10²¹ per cm³. Phonon drag and polarons are left out, and whether the crystal can be so doped or so heated isn't calculated.", "The remaining notes are on the crystal's structure and ground state.", "The gap of a halide in r²SCAN+rVV10 is typically 25 to 35% too narrow, by our tests."], "structure": {"cell": {"a": 8.154, "c": 6.892}, "sites": [["Cs", "2d", "1/3", "2/3", 0.2553], ["Li", "1a", 0, 0, 0], ["Sc", "1b", 0, 0, 0.5], ["I", "6i", 0.166, 0.834, 0.7437]], "relaxed_in": "r²SCAN+rVV10", "starting_structure": "a calculated one from the Materials Cloud three-dimensional crystals database, as copied in the data set Massive Atomic Diversity"}, "values": {"net_doping_per_cm3": [1e+18, 1e+19, 1e+20, 1e+21], "seebeck_coefficient_microvolt_per_K": {"300 K": [574, 377, 196, 83], "600 K": [697, 499, 306, 139], "900 K": [756, 558, 361, 176]}, "seebeck_coefficient_with_scattering_by_density_of_states_microvolt_per_K": {"300 K": [492, 296, 114, 14], "600 K": [605, 407, 214, 61], "900 K": [675, 477, 281, 108]}, "seebeck_coefficient_by_axis_microvolt_per_K": {"a": {"300 K": [567, 370, 187, 67], "600 K": [684, 486, 292, 128], "900 K": [747, 549, 353, 171]}, "c": {"300 K": [652, 458, 289, 137], "600 K": [768, 570, 373, 171], "900 K": [791, 592, 394, 191]}}, "conductivity_over_relaxation_time_1e18_per_ohm_m_s": {"300 K": [0.027, 0.27, 2.4, 15], "600 K": [0.017, 0.17, 1.7, 13], "900 K": [0.013, 0.13, 1.3, 11]}, "conductivity_over_relaxation_time_by_axis_1e18_per_ohm_m_s": {"a": {"300 K": [0.038, 0.37, 3.3, 18], "600 K": [0.022, 0.22, 2.1, 15], "900 K": [0.015, 0.15, 1.5, 12]}, "c": {"300 K": [0.0065, 0.065, 0.66, 10], "600 K": [0.0084, 0.084, 0.85, 9.2], "900 K": [0.0079, 0.079, 0.79, 7.7]}}, "fermi_level_below_the_valence_band_top_eV": {"300 K": [-0.11, -0.05, 0.02, 0.13], "600 K": [-0.29, -0.17, -0.05, 0.1], "900 K": [-0.51, -0.33, -0.15, 0.05]}, "conductivity_mass_in_electron_masses": {"300 K": [1.0, 1.0, 1.2, 1.8], "600 K": [1.6, 1.6, 1.7, 2.2], "900 K": [2.2, 2.2, 2.2, 2.6]}, "seebeck_mass_in_electron_masses": {"300 K": [1.9, 1.9, 2.0, 2.9], "600 K": [2.4, 2.4, 2.5, 2.7], "900 K": [2.6, 2.6, 2.6, 2.6]}, "highest_power_factor_over_relaxation_time_1e10_W_per_m_K2_s": {"300 K": 11, "600 K": 25, "900 K": 33}, "doping_at_that_power_factor_per_cm3": {"300 K": 7e+20, "600 K": 7e+20, "900 K": 1e+21}, "seebeck_coefficient_at_that_power_factor_microvolt_per_K": {"300 K": 99, "600 K": 158, "900 K": 179}, "with_a_coefficient_of_at_least_100_microvolt_per_K": {"highest_power_factor_over_relaxation_time_1e10_W_per_m_K2_s": {"300 K": 11}, "doping_at_that_power_factor_per_cm3": {"300 K": 6e+20}, "seebeck_coefficient_at_that_power_factor_microvolt_per_K": {"300 K": 100}}, "gap_of_these_bands_eV": 3.12}, "ground_state": {"method": "r²SCAN+rVV10", "program": "dft", "energy_above_hull_meV_per_atom": 0, "magnetic_order": "none"}, "notes_on_the_results": {"notes": ["The bands are r²SCAN's, corrected by a fit to HSE06's own levels at 34 k-points. Near the edges the fit misses a point that is left out of it by about 5 meV, on average.", "The bands have a gap of 3.12 eV, against a gap of 2.39 eV in r²SCAN with spin–orbit coupling.", "Within 0.3 eV of their top, the valence bands have maxima at a point near k = (0, 0, 0.23) (2 valleys), at Γ (one valley, 0.04 eV lower), at Γ (one valley, 0.12 eV lower), at A (one valley, 0.19 eV lower) and further off at other points. Here k is in the reciprocal axes of the conventional cell. Valleys with a barrier of under 15 meV between them count as one.", "The highest power factor is sought among the dopings of 10¹⁷ to 10²¹ per cm³ that give the coefficient the carriers' own sign, and leave the Fermi level within 0.5 eV of the gap. At 300 K its coefficient is under 100 μV/K in size, so the carriers' own conduction of heat would leave a poor thermoelectric."]}, "run_times": {"this_property": ["r²SCAN single point, 2 runs (10 atoms): 11 s (36 k-points) and 15 s (150 k-points) on 4 vCPUs (AMD EPYC).", "r²SCAN single point with band energies, 2 runs (10 atoms, 36 k-points): 9 s (bands at 4 k-points) and 21 s (bands at 50 k-points) on 4 vCPUs (AMD EPYC).", "r²SCAN+SOC single point with band energies, 4 runs (10 atoms, 36 k-points): from 10 s (bands at 9 k-points) to 37 s (bands at 59 k-points) on 16 vCPUs (AMD EPYC), summing to 78 s.", "Gaussian-process model of a hybrid's correction to the bands, 3 runs: 1 s each on 4 vCPUs, summing to 3 s.", "HSE06+SOC single point with band energies, 2 runs (10 atoms, 12 k-points, light settings): 2.2 min (bands at 12 k-points) and 2.6 min (bands at 18 k-points) on 32 vCPUs (AMD EPYC).", "BoltzTraP2, band interpolation and Boltzmann transport (10 atoms, 12 bands, 68 irreducible k-points): 4 s on 4 vCPUs (Intel Xeon).", "BoltzTraP2, band interpolation and search for valleys (10 atoms, 12 bands, 68 irreducible k-points): 2 s on 4 vCPUs (Intel Xeon).", "Together these used 3.0 vCPU-hours."]}}